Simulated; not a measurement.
{"formula": "Ti2GeN", "space_group": "P6_3/mmc", "property": "surface energy and work function", "of": {"face": "(1 0 -1 1)", "terminations": ["Ge, with Ti at 0.44 Å and N at 1.07 Å beneath it as cut", "Ti, with N at 1.09 Å beneath it as cut"]}, "method": {"name": "r²SCAN on a slab", "program": "dft", "known_error": "In our r²SCAN tests, work functions were 0.2 eV too low on average and up to 0.7 (37 faces of 16 crystals), and five elements' mean surface energies within 21% of measurement; compounds' are untested."}, "notes": ["The surface stress is rough: in our test on one face of a metal, it went from 0.8 to 1.9 N/m with the mesh and the thickness.", "The cut isn't flat, but goes round some atoms.", "The cut breaks 30.2 Ti–Ti (2.89 to 3.02 Å), 12.6 Ti–Ge (2.70 Å) and 10.1 Ti–N (2.09 Å) bonds per nm², for the two new faces together.", "The slab's two sides differ, so its energy and stress are their means, and any pair of numbers is in the order of the terminations.", "The slab is bare and stoichiometric. A learned potential (PET-OMat) chose its cut and starting positions, from which r²SCAN relaxed it, with its middle held. A reconstruction may have been missed, and no other thickness was tried."], "structure": {"cell": {"a": 3.025, "c": 12.86}, "sites": [["Ti", "4f", "1/3", "2/3", 0.5895], ["Ge", "2c", "1/3", "2/3", 0.25], ["N", "2a", 0, 0, 0]], "relaxed_in": "r²SCAN", "starting_structure": "a calculated one from the Alexandria database", "slab": {"atoms": 32, "thickness_A": 10.3, "surface_cell": {"a": 3.02, "b": 13.21, "gamma": 83.4}}}, "values": {"mean_surface_energy_J_per_m2": 1.71, "work_function_eV": [3.72, 3.56], "mean_tensile_surface_stress_averaged_over_directions_N_per_m": 2.8, "outer_atoms_move_out_from_slab_middle_A": [{"Ge": -0.02}, {"Ti": -0.23}]}, "ground_state": {"method": "r²SCAN", "program": "dft", "energy_above_hull_meV_per_atom": 24, "magnetic_order": "none"}, "notes_on_the_results": {"notes": ["Another cut of this face gives 1.69 J/m²."]}, "run_times": {"this_property": ["The learned potential PET-OMat, first guess at the structure, which DFT may not use (8 atoms): 11 s on 4 vCPUs (AMD EPYC).", "The learned potential PET-OMat, screening and relaxations of candidate slabs, 3 runs (at most 112 atoms): from 30 s (1 face) to 3.6 min (13 faces) on 16 vCPUs (AMD EPYC), summing to 5.2 min.", "r²SCAN relaxation in a fixed cell (32 atoms, 36 k-points, cell with vacuum, 5 steps): 4 s on one H100 GPU.", "r²SCAN relaxation in a fixed cell (32 atoms, 36 k-points, cell with vacuum, 5 steps): 6.0 min on 4 vCPUs (Intel Xeon 6975P-C).", "r²SCAN single point, 3 runs: from 70 s (8 atoms, 2,250 k-points) to 2.0 min (8 atoms, 2,340 k-points) on 4 vCPUs (Intel Xeon), summing to 4.8 min.", "r²SCAN single point (32 atoms, 90 k-points, cell with vacuum): 1.9 min on 16 vCPUs (AMD EPYC).", "r²SCAN relaxation in a fixed cell (8 atoms, 144 k-points, cell with vacuum, 4 steps): 16 s on 4 vCPUs (AMD EPYC).", "r²SCAN relaxation in a fixed cell (64 atoms, 18 k-points, cell with vacuum, 8 steps): 2.2 min on 16 vCPUs (AMD EPYC).", "r²SCAN single point, 2 runs (8 atoms): 17 s (1,944 k-points) and 18 s (324 k-points, cell with vacuum) on 4 vCPUs (AMD EPYC).", "r²SCAN single point, 2 runs: 53 s (16 atoms, 1,170 k-points) and 2.0 min (64 atoms, 45 k-points, cell with vacuum) on 16 vCPUs (AMD EPYC).", "Together these used 4.1 vCPU-hours and 4 s of an H100.", "These runs were for 4 cuts of its faces together."]}}